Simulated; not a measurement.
{"formula": "Mo4ZnGaC2", "space_group": "P-6m2", "property": "relaxed structure and formation energy", "method": {"name": "r²SCAN", "program": "dft", "known_error": "On alloys and other crystals with few anions or none in our tests, it missed measured formation enthalpies by 0.05 eV per atom and volumes by 1.5% on average. Its competing phases and elements may have used any of our builds. Put on one zero, their energies agreed within 0.13 meV per atom in nine of ten, but about one magnetic run in fifty ended in another state."}, "notes": ["A learned potential took the relaxation's first steps, and DFT finished it. No distortion of lower symmetry was looked for, except any that an order of spins or orbitals brings, so the crystal may be unstable against one.", "The hull is built from a list of measured and predicted phases of these elements, in the same method. Most of those were relaxed by a learned potential and then loosely by DFT, which in a few left the potential's cell as it was.", "In our tests the cohesive energies of 22 transition metals missed by 0.4 eV per atom on average, and a compound carries its elements' errors in proportion.", "The states at the Fermi level are averaged over about 0.1 eV.", "A label such as Mo1 counts that element's sites, in the structure's order.", "Our list of phases has no other structure of this formula, so none was compared."], "values": {"formation_energy_eV_per_atom": -0.071, "energy_above_hull_meV_per_atom": 90, "cohesive_energy_eV_per_atom": 5.33, "band_gap_eV": 0.0, "states_at_fermi_level_per_eV_per_atom": 0.46, "unenhanced_sommerfeld_coefficient_mJ_per_K2_per_mol_of_atoms": 1.09, "density_g_per_cm3": 8.54, "volume_Å3_per_atom": 13.19, "magnetic_order": "none", "dimensions_of_bonding": 3, "is_polar": false, "nearest_neighbours_Å": {"Mo–C": 2.1, "Mo–Ga": 2.73, "Mo–Zn": 2.78}, "neighbours": {"Mo1": "3 C at 2.12 Å, 3 Ga at 2.73 Å and 9 Mo (3 at 2.92 and 6 at 3.04 Å)", "Mo2": "3 C at 2.10 Å, 3 Zn at 2.78 Å and 9 Mo (3 at 2.92 and 6 at 3.04 Å)", "Zn": "6 Mo at 2.78 Å and 6 Zn at 3.04 Å [anticuboctahedron]", "Ga": "6 Mo at 2.73 Å and 6 Ga at 3.04 Å [anticuboctahedron]", "C": "6 Mo (3 at 2.10 and 3 at 2.12 Å) [CMo₆ octahedron]"}, "lowest_mixture_of_other_formulas": [{"formula": "MoC", "space_group": "P-6m2", "share_of_atoms": 0.5, "formation_energy_eV_per_atom": -0.159, "structure_is_from": "the Materials Project"}, {"formula": "Mo3Ga", "space_group": "Pm-3n", "share_of_atoms": 0.289, "formation_energy_eV_per_atom": -0.187, "structure_is_from": "the Materials Project"}, {"formula": "Mo2Zn9Ga3", "space_group": "P-3m1", "share_of_atoms": 0.194, "formation_energy_eV_per_atom": -0.121, "structure_is_from": "the Materials Project"}, {"formula": "MoGa2", "space_group": "Cmcm", "share_of_atoms": 0.017, "formation_energy_eV_per_atom": -0.184, "structure_is_from": "Alexandria"}], "energy_above_that_mixture_meV_per_atom": 90}, "structure": {"cell": {"a": 3.041, "c": 13.181}, "sites": [["Mo", "2g", 0, 0, 0.341], ["Mo", "2h", "1/3", "2/3", 0.1637], ["Zn", "1a", 0, 0, 0], ["Ga", "1d", "1/3", "2/3", 0.5], ["C", "2i", "2/3", "1/3", 0.2507]], "relaxed_in": "r²SCAN", "before_relaxation": {"source": "a calculated one from the Open Quantum Materials Database", "space_group": "P-6m2", "cell": {"a": 3.055, "c": 13.3}, "sites": [["Mo", "2g", 0, 0, 0.3401], ["Mo", "2h", "1/3", "2/3", 0.1632], ["Zn", "1a", 0, 0, 0], ["Ga", "1d", "1/3", "2/3", 0.5], ["C", "2i", "2/3", "1/3", 0.25]]}}, "notes_on_the_results": {"notes": ["Through its 3 C, each Mo shares edges with 3 Mo, and corners with 9 Mo (Mo–C–Mo 92 to 179°). That count leaves out Zn and Ga.", "The formation energy is relative to bcc Mo, hcp Zn, α-Ga and graphite.", "No lower state came from starting with parallel spins."]}, "run_times": {"relaxation_and_ground_state": ["The learned potential PET-MAD, first guess at the structure, which DFT may not use (8 atoms): 12 s on 4 vCPUs (AMD EPYC).", "r²SCAN single point, 5 runs (8 atoms): from 8 s (432 k-points, light settings) to 15 s (1,024 k-points) on 4 vCPUs (AMD EPYC), summing to 58 s.", "r²SCAN relaxation (8 atoms, 432 k-points, 6 steps): 16 s on 4 vCPUs (AMD EPYC).", "r²SCAN relaxation (8 atoms, 1,024 k-points, 4 steps): 12 s on 16 vCPUs (AMD EPYC).", "r²SCAN single point with band energies (8 atoms, 507 k-points, bands at 174 k-points): 26 s on 4 vCPUs (AMD EPYC).", "Together these used 11 vCPU-minutes."]}}